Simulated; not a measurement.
{"formula": "Mg2Ir3Zn", "space_group": "P6_3/mmc", "property": "magnetic ground state among collinear orders", "method": {"name": "r²SCAN", "program": "dft", "known_error": "On metals with no moment on V to Ni or in an f shell in our tests, it told rightly whether a magnet has a net moment or is an antiferromagnet in 4 of 7, gave moments to 7 of 18 that have no magnetic order, and made weak magnets' moments several times too large. Its competing phases and elements may have used any of our builds. Put on one zero, their energies agreed within 0.13 meV per atom in nine of ten, but about one magnetic run in fifty ended in another state."}, "notes": ["The moments are spins alone, and a site's is that within a sphere whose radius is about 0.4 of its atom's shortest bond.", "The values with spin–orbit coupling rest on a further run, with no atom moved and the spins started along c. All the others leave it out."], "caution": "Some of these results are doubtful; see the notes after them.", "values": {"magnetic_order": "antiferromagnetic", "kind_of_order_is_decided_in_this_method": false, "net_moment_μB_per_formula_unit": 0.0, "site_moments_μB": {"Ir": [0.3, -0.3]}, "with_spin_orbit": {"sizes_of_spin_moments_μB": {"Ir": 0.0}}, "without_it_on_the_same_k_points": {"sizes_of_spin_moments_μB": {"Ir": 0.32}}, "list_of_orders": [{"order": "the ground state's order (spins opposed in half of the Ir–Ir pairs at 4.28 Å and none at 4.57 Å)", "energy_meV_per_magnetic_atom": -1.3}, {"order": "parallel spins", "energy_meV_per_magnetic_atom": 0}, {"order": "spins opposed in all of the Ir–Ir pairs at 4.28 Å and none at 4.57 Å", "energy_meV_per_magnetic_atom": 1.2}, {"order": "spins opposed in all of the Ir–Ir pairs at 4.28 Å and all at 4.57 Å (0.2 μB on only 2/3 of the Ir)", "energy_meV_per_magnetic_atom": 5.0}]}, "structure": {"cell": {"a": 5.274, "c": 7.966}, "sites": [["Mg", "4f", "1/3", "2/3", 0.0684], ["Ir", "6h", 0.8281, 0.6562, 0.25], ["Zn", "2a", 0, 0, 0]], "relaxed_in": "r²SCAN", "starting_structure": "a calculated one from the Open Quantum Materials Database"}, "ground_state": {"method": "r²SCAN", "program": "dft", "energy_above_hull_meV_per_atom": 94}, "notes_on_the_results": {"notes": ["By their coarse meshes of k-points, the list's energies can be several meV off.", "The magnetic order is undecided, since the lowest states are too close to rank with confidence. One of them has a net moment of 0.8 μB per formula unit, and the values are for another. Spins are parallel out to 2.72 Å, and opposed in half of the Ir–Ir pairs at 4.28 Å and in none at 4.57 Å. The spins form (001) layers 4.0 Å apart, two up and two down. DFT often gives a metal weak moments that the real one lacks, so this one's may not be real.", "This is the lowest state found from 13 collinear starts. The list's distances and energies, per Ir, are from rougher runs with fewer k-points, on the structure relaxed from parallel spins. With the full k-points, and relaxed only where that promised a gain, this state lies 1.5 meV per Ir below parallel spins. Relaxing this order promised next to no gain, so its structure is the one to which the parallel start relaxed. The list leaves out further states, from +6.6 up.", "The moments vanish in a run with spin–orbit coupling, so the magnetic order that is given may exist only without it."]}}